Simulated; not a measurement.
{"formula": "Na5P3O10", "space_group": "C2/c", "property": "elastic stiffness", "method": {"name": "r²SCAN, from the stresses under strains of about 1% with the atoms relaxed, at 0 K", "program": "dft", "known_error": "In our tests of r²SCAN on semiconductors and insulators without moments, the bulk modulus was typically 6% from the measured one (167 crystals), and the shear modulus 4%, mostly too high (57)."}, "notes": ["The constants are the independent ones, in Voigt's notation, with x along a and y in the plane of a and b.", "The first three moduli are a polycrystal's, as Hill's means of Reuss's and Voigt's bounds, and they give the sound speeds and the Debye temperature. The hydrostatic bulk modulus is a single crystal's, in the limit of zero pressure. The minimum conductivity is Cahill's estimate of what vibrations alone would carry in the same solid fully disordered, at high temperature, and isn't the crystal's.", "An elastically stable crystal can still have unstable vibrations.", "The remaining notes are on the crystal's structure and ground state.", "The gap in r²SCAN is typically 20 to 30% too narrow, by our tests."], "values": {"bulk_modulus_GPa": 43.3, "shear_modulus_GPa": 24.2, "young_modulus_GPa": 61.3, "poisson_ratio": 0.26, "elastically_stable": true, "elastic_constants_GPa": {"C11": 73.7, "C12": 23.0, "C13": 37.1, "C22": 82.0, "C23": 24.4, "C33": 77.3, "C44": 25.5, "C55": 30.7, "C66": 24.0, "C15": 21.7, "C25": -3.4, "C35": 6.5, "C46": 1.0}, "density_g_per_cm3": 2.64, "hydrostatic_bulk_modulus_GPa": 41.8, "bulk_modulus_bounds_GPa": [41.8, 44.7], "shear_modulus_bounds_GPa": [22.5, 25.9], "universal_anisotropy_index": 0.82, "bulk_over_shear_modulus": 1.78, "young_moduli_along_x_y_z_GPa": [41.5, 68.5, 56.1], "linear_compressibilities_along_x_y_z_per_TPa": [10.6, 7.02, 6.33], "longitudinal_sound_speed_km_per_s": 5.35, "transverse_sound_speed_km_per_s": 3.03, "mean_sound_speed_km_per_s": 3.37, "debye_temperature_K": 428, "minimum_lattice_thermal_conductivity_W_per_m_K": 1.2}, "measured": ["Measured on Na5P3O10 (phase not stated): density 2.52 g/cm³.", "Measured on Na5P3O10 (phase not stated): density 2.55 g/cm³."], "structure": {"cell": {"a": 15.918, "b": 5.201, "c": 11.186, "beta": 92.75}, "sites": [["Na", "4c", 0.25, 0.25, 0], ["Na", "8f", 0.038, 0.2395, 0.9603], ["Na", "8f", 0.1586, 0.2334, 0.7084], ["P", "4e", 0, 0.1977, 0.25], ["P", "8f", 0.1468, 0.3034, 0.4015], ["O", "8f", 0.0393, 0.0483, 0.1525], ["O", "8f", 0.0664, 0.399, 0.3071], ["O", "8f", 0.1186, 0.4094, 0.5197], ["O", "8f", 0.1501, 0.0135, 0.3931], ["O", "8f", 0.22, 0.447, 0.3525]], "relaxed_in": "r²SCAN", "starting_structure": "a measured one from the Crystallography Open Database"}, "ground_state": {"method": "r²SCAN", "program": "dft", "energy_above_hull_meV_per_atom": 0, "magnetic_order": "none"}, "notes_on_the_results": {"notes": ["The remaining notes are on the crystal's structure and ground state.", "Another structure of this formula, a measured one (COD 2310801) in space group C2/c too but with its atoms arranged differently, lies 7 meV per atom above the crystal."]}, "run_times": {"this_property": ["r²SCAN relaxation in a fixed cell for the elastic constants, 9 runs (36 atoms, 48 k-points): from 13 s (2 steps) to 61 s (7 steps) on 16 vCPUs (AMD EPYC), summing to 5.5 min."]}}